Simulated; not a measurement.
{"formula": "Ba6PdP2", "space_group": "C2/m", "property": "relaxed structure and formation energy", "method": {"name": "r²SCAN+rVV10", "program": "dft", "known_error": "On layered crystals in our tests, it missed measured formation enthalpies by 0.08 eV per atom and volumes by 1.9% on average. Its competing phases and elements may have used any of our builds. Put on one zero, their energies agreed within 0.13 meV per atom in nine of ten, but about one magnetic run in fifty ended in another state."}, "notes": ["A learned potential took the relaxation's first steps, and DFT finished it. No distortion of lower symmetry was looked for, except any that an order of spins or orbitals brings, so the crystal may be unstable against one.", "In our tests the cohesive energies of 22 transition metals missed by 0.4 eV per atom on average, and a compound carries its elements' errors in proportion.", "The states at the Fermi level are averaged over about 0.1 eV.", "A label such as Ba1 counts that element's sites, in the structure's order.", "The formation energy is relative to bcc Ba, fcc Pd (ferromagnetic in r²SCAN+rVV10, unlike the real metal; the moments lower that metal by about 10 meV per Pd atom) and black P (measured enthalpies usually start from red P or else from white P, which lies higher).", "Our list of phases has no other structure of this formula, so none was compared."], "values": {"formation_energy_eV_per_atom": -0.809, "energy_above_hull_meV_per_atom": 37, "cohesive_energy_eV_per_atom": 3.58, "band_gap_eV": 0.0, "states_at_fermi_level_per_eV_per_atom": 0.31, "unenhanced_sommerfeld_coefficient_mJ_per_K2_per_mol_of_atoms": 0.72, "density_g_per_cm3": 3.84, "volume_Å3_per_atom": 47.67, "magnetic_order": "antiferromagnetic", "kind_of_order_is_decided_in_this_method": true, "net_moment_μB_per_formula_unit": 0.0, "dimensions_of_bonding": 2, "is_polar": false, "nearest_neighbours_Å": {"Ba–P": 3.13, "Ba–Pd": 3.16}, "neighbours": {"Ba1": "1 Pd at 3.16 Å and 2 P at 3.17 Å", "Ba2": "3 P at 3.18 Å [BaP₃, with angles of 93 and 94°]", "Ba3": "1 P at 3.13 Å and 2 Pd at 3.20 Å", "Pd": "6 Ba (2 at 3.16 and 4 at 3.20 Å) [octahedron, angles 86 to 94°]", "P": "6 Ba (1 at 3.13, 2 at 3.17 and 3 at 3.18 Å) [PBa₆ octahedron, angles 86 to 94°]"}, "lowest_mixture_of_other_formulas": [{"formula": "Ba5P3", "space_group": "P6_3/mcm", "share_of_atoms": 0.593, "formation_energy_eV_per_atom": -1.191, "structure_is_by_analogy": true}, {"formula": "Ba10Pd3", "space_group": "C2", "share_of_atoms": 0.241, "formation_energy_eV_per_atom": -0.3, "structure_is_from": "our own calculations"}, {"formula": "Ba2Pd", "space_group": "R3m", "share_of_atoms": 0.167, "formation_energy_eV_per_atom": -0.415, "structure_is_from": "OQMD"}], "energy_above_that_mixture_meV_per_atom": 37}, "structure": {"cell": {"a": 20.62, "b": 4.628, "c": 9.292, "beta": 104.58}, "sites": [["Ba", "4i", 0.1585, 0, 0.0976], ["Ba", "4i", 0.1746, 0, 0.5732], ["Ba", "4i", 0.4908, 0, 0.7576], ["Pd", "2a", 0, 0, 0], ["P", "4i", 0.3339, 0, 0.666]], "relaxed_in": "r²SCAN+rVV10", "before_relaxation": {"source": "a calculated one from the Alexandria database", "space_group": "C2/m", "cell": {"a": 20.766, "b": 4.663, "c": 9.544, "beta": 104.56}, "sites": [["Ba", "4i", 0.1588, 0, 0.1056], ["Ba", "4i", 0.1739, 0, 0.5698], ["Ba", "4i", 0.4905, 0, 0.7597], ["Pd", "2a", 0, 0, 0], ["P", "4i", 0.3327, 0, 0.6616]]}}, "notes_on_the_results": {"notes": ["The hull is built from a list of measured and predicted phases of these elements, in the same method. Most of those were relaxed by a learned potential and then loosely by DFT, which in a few left the potential's cell as it was. Unlike the crystal, the competing phases and elements weren't searched for opposed orders of spins that no one atom holds, which could lower some of them.", "Through its 2 P, Ba1 shares an edge with 1 Ba, and corners with 8 Ba (Ba–P–Ba 87 to 180°). Through its 3 P, Ba2 shares edges with 3 Ba, and corners with 9 Ba (Ba–P–Ba 93 to 180°). Through its 1 P, Ba3 shares corners with 5 Ba (Ba–P–Ba 87 to 180°). That count leaves out Pd.", "The strongest bonds, judged by their lengths, form layers, and the shortest contact between those is Ba–Ba at 4.90 Å.", "The relaxed crystal is itself among the listed phases, one from Alexandria.", "Each spin is spread over several atoms or lies between them. The spin density's absolute value adds up to 1.77 μB per formula unit, and the moments within atomic spheres, without their signs, to 0.07. The state that counts as parallel spins has a net moment of 1.00 μB per formula unit, though part of that state's own spin density is opposed, so that its absolute value adds up to 1.96. DFT often gives a metal weak moments that the real one lacks, so this one's may not be real."]}, "run_times": {"relaxation_and_ground_state": ["The learned potential PET-MAD, first guess at the structure, which DFT may not use (9 atoms): 12 s on 4 vCPUs (AMD EPYC).", "r²SCAN+rVV10 single point, 2 runs (9 atoms): 18 s (96 k-points, light settings) and 27 s (25 k-points, spin-polarised) on 4 vCPUs (AMD EPYC).", "r²SCAN+rVV10 single point, 9 runs (spin-polarised, light settings): from 14 s (9 atoms, 96 k-points) to 91 s (18 atoms, 60 k-points) on 16 vCPUs (AMD EPYC), summing to 4.7 min.", "r²SCAN+rVV10 relaxation, 4 runs (9 atoms): from 17 s (96 k-points, 6 steps) to 43 s (96 k-points, spin-polarised, 5 steps) on 16 vCPUs (AMD EPYC), summing to 1.8 min.", "r²SCAN+rVV10 single point, 20 runs (spin-polarised): from 44 s (9 atoms, 36 k-points, light settings) to 8.7 min (18 atoms, 18 k-points, light settings) on 4 vCPUs (Intel Xeon), summing to 53 min.", "r²SCAN+rVV10 single point, 2 runs (18 atoms, 135 k-points, spin-polarised): 62 s to 1.9 min each on 16 vCPUs (Intel Xeon).", "r²SCAN+rVV10 relaxation (9 atoms, 96 k-points, spin-polarised, 5 steps): 7.5 min on 4 vCPUs (Intel Xeon).", "r²SCAN+rVV10 relaxation (9 atoms, 240 k-points, spin-polarised, 2 steps): 2.0 min on 16 vCPUs (Intel Xeon).", "r²SCAN+rVV10 single point with band energies (9 atoms, 240 k-points, bands at 178 k-points, spin-polarised): 2.5 min on 16 vCPUs (Intel Xeon).", "Together these used 7.8 vCPU-hours."]}}